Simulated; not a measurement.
{"formula": "Fe6Pd12Au", "space_group": "R-3", "property": "plasma frequency and Fermi velocity", "method": {"name": "r²SCAN", "program": "The DFT code and BoltzTraP2 26.3.1", "known_error": "In our tests on 28 metals, its plasma frequencies missed the measured ones by 13% in the median and were mostly too high, most of all in the magnets Fe and FeSn, at 1.7 and 2.6 times the measured."}, "notes": ["BoltzTraP2 interpolated the bands from 10451 irreducible k-points. The sums over the Fermi surface are at 300 K, without spin–orbit coupling. The plasma frequency is Drude's, unscreened. All electrons are taken to have one mean free path λ, which isn't calculated. Correlations that make electrons heavier are left out.", "These are the figures of the magnetic order that is given, and can change much with that order.", "The remaining notes are on the crystal's structure and ground state.", "r²SCAN puts the magnetic metals Cr, Fe and Co too low in energy beside many of their compounds, so one that has been made can seem unstable, most of all where that element is among its competing phases.", "r²SCAN can give a metal moments that are too large, or that the real one lacks, and can choose the wrong order."], "values": {"plasma_frequency_eV": 5.02, "rms_fermi_velocity_1e5_m_per_s": 4.8, "resistivity_times_mean_free_path_1e-16_ohm_m2": 13.9, "lowest_plasma_frequency_eV": 4.94, "highest_plasma_frequency_eV": 5.17, "resistivity_times_mean_free_path_along_best_axis_1e-16_ohm_m2": 13.2, "resistivity_times_mean_free_path_along_worst_axis_1e-16_ohm_m2": 14.3, "spin_polarisation_of_current_percent": 82}, "structure": {"cell": {"a": 11.917, "c": 6.674}, "sites": [["Fe", "18f", 0.0282, 0.2759, 0.3376], ["Pd", "18f", 0.0067, 0.1412, 0.6604], ["Pd", "18f", 0.0638, 0.5587, 0.6721], ["Au", "3a", 0, 0, 0]], "relaxed_in": "r²SCAN", "starting_structure": "a calculated one from the Alexandria database"}, "ground_state": {"method": "r²SCAN", "program": "dft", "energy_above_hull_meV_per_atom": 40, "magnetic_order": "ferromagnetic"}, "notes_on_the_results": {"notes": ["The plasma frequency is 4.94 eV in the ab plane and 5.17 along c, with a root mean square of 5.02.", "The resistivity times λ is 14.3 × 10⁻¹⁶ Ω m² in the ab plane and 13.2 along c, with a harmonic mean of 13.9.", "The mean plasma frequency is 4.79 eV for the majority spin and 1.50 eV for the minority spin, which add in squares. In these sums the two spins have 0.13 and 0.47 states per eV and atom, with root-mean-square velocities of 9.89 and 1.62 × 10⁵ m/s. With one relaxation time, the current's spin polarisation is 82%, in favour of the majority spin."]}, "run_times": {"this_property": ["r²SCAN single point with band energies, 87 runs (19 atoms, 392 k-points, spin-polarised): from 75 s (bands at 60 k-points) to 5.9 min (bands at 205 k-points) on 16 vCPUs, summing to 3.5 h.", "BoltzTraP2, band interpolation and Boltzmann transport, 4 runs (19 atoms): from 16 s (21 bands, 60 irreducible k-points) to 44 s (22 bands, 400 irreducible k-points) on 4 vCPUs (AMD EPYC), summing to 2.1 min.", "BoltzTraP2, band interpolation and Boltzmann transport, 2 runs (19 atoms, 22 bands): 67 s (3,299 irreducible k-points) and 7.6 min (10,451 irreducible k-points) on 32 vCPUs (AMD EPYC).", "Together these used 60 vCPU-hours."]}}